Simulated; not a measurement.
{"material": "amorphous SiO₂/largely crystalline HfO₂ with an oxide layer of 50% Al and 50% Y", "family": "dipole layers between amorphous silica and largely crystalline hafnia", "design": {"dopant": "Y", "codopant": "Al", "share": 50}, "added_cations_1e14_per_cm2": {"Al": 3.63, "Y": 3.63}, "method": "Learned potentials made this structure. NEP89 quenched the two films, and PET-MAD relaxed them, and then, with every mass set to 25 u, melted the middle of the stack at 5000 K, held it at 3200 K for 4.5 ps, cooled it to 1400 K in 9 ps and then to 100 K, and relaxed it. r²SCAN at 500 eV (PAW, Γ point, dipole correction) then relaxed it for up to 12 steps, towards 0.12 eV/Å. Atoms tagged 0 stayed where the potentials put them, and those tagged 2 moved as one body. The undoped stacks' and crystalline oxides' values were calculated beforehand in the DFT code, with the same PAW files. A threshold shift is the vacuum step of a blank, which is the same stack with a layer of HfO₂, less this stack's.", "check_against_measurements": "This method missed its check: for six elements, differences between mean shifts were 0.32 V off, where 0.25 was allowed and predicting no change gives 0.44. That supports a large change's direction, and not its size. The other quantities are unchecked. Measured with Al alone, in other stacks: +40 mV for each 10¹⁴/cm² (Suarez-Segovia et al., IEEE Electron Device Letters), and +0.12 V for 0.56 nm of its oxide (Zheng et al., IEEE Transactions on Electron Devices, 2022). Measured with Y alone, in other stacks: −0.14 V for 0.1 nm of its oxide, and −0.22 V for 0.7 nm (Zheng et al., IEEE Transactions on Electron Devices, 2022).", "limits": "There is no silicon channel, gate metal or fixed charge, and the layer was put at the interface by hand. The potentials have no explicit long-range electrostatics. PET-MAD's energies favour large dipoles more than r²SCAN's do, so it probably exaggerates differences between layers. The slab's free faces can set its gap. The melt's height is fixed by an assumed volume for each oxide, which the added thickness mostly repeats.", "note": "This is one small glass. Its step scatters from glass to glass by 0.6 to 1.2 V, depending on the layer, so only the mean of many is a prediction. A state's shares are as the DFT code divides it among the atoms, and another division would give other shares.", "zero_of_the_shifts": "The blank only adds HfO₂ to HfO₂, which should shift nothing, yet its vacuum step lies 0.26 ± 0.05 V from that of the stack with no layer, for an unknown cause. So the zero of these shifts is unsure by about that much, and those from the blank were mostly more negative than the measured ones. This layer's mean shift is negative from the blank and positive from the stack with no layer, so the calculation doesn't show which way it moves a threshold.", "threshold_shift_of_all_cells_V": {"mean": -0.181, "standard_error": 0.07, "cells": 128, "mean_from_the_stack_with_no_layer": 0.084}, "r2SCAN": {"vacuum_step_hafnia_less_silica_eV": -1.099, "slab_gap_eV": 4.454, "highest_filled_state_shares": {"O": 0.95, "Si": 0.0, "Hf": 0.05, "Al": 0.0, "Y": 0.0}, "lowest_empty_state_shares": {"O": 0.54, "Si": 0.06, "Hf": 0.34, "Al": 0.01, "Y": 0.05}, "threshold_shift_V": -0.797, "largest_force_left_eV_per_angstrom": 0.074, "dopants": {"Al": {"effective_coordination_number": 4.17, "oxygen_bond_angstrom": 1.781, "share_of_its_oxygens_on_Si": 0.44, "share_of_its_oxygens_on_Hf": 0.62}, "Y": {"effective_coordination_number": 5.37, "oxygen_bond_angstrom": 2.28, "share_of_its_oxygens_on_Si": 0.44, "share_of_its_oxygens_on_Hf": 0.56}}, "Si_O_Si_bridges": 40, "oxygens_on_one_Si": 16, "O_O_bonds": 0}, "structure_from_the_learned_potentials": {"cell_angstrom": [10.5, 10.5, 29.0], "elements": "O O O O Si Si O Si Si Si Si O O Si O O O O Si O O O Si O O O Si Si O Si Si Si Si O O O O Si O O O Si O Si O O O O Si O O O O O O Si Si O Si O O O O O Si O O O O Si O O Hf O O O O O O O O O O O O O O Hf O Hf O Hf O O Hf O O O O O Hf Hf O Hf O O O O O Hf O Hf Hf Hf O Hf O Hf O Hf O O O O O O Hf Hf Hf O Hf O O O Hf Hf Hf O O O O Hf Hf O O O Al O O O Y Al O O Y Y O Al O Y Al O O O", "tags": "11100110101111110100100100100100010101110111101110000011010011101010010111211112112221122211221212112121222222211222121212121112221211212112111211111111111111111111", "positions_angstrom": [[1.24, 3.924, 11.131], [9.59, 7.572, 15.288], [2.266, 4.156, 13.675], [1.158, 9.436, 7.385], [10.282, 9.322, 8.192], [6.815, 7.811, 11.92], [4.442, 0.961, 12.712], [3.871, 9.848, 6.7], [2.227, 3.358, 12.254], [7.702, 5.45, 6.651], [4.048, 0.14, 9.621], [3.952, 6.552, 10.792], [1.016, 6.448, 10.714], [6.332, 6.025, 18.169], [3.757, 3.535, 11.768], [8.486, 2.691, 13.005], [6.388, 6.367, 6.452], [10.449, 8.432, 12.128], [8.786, 3.986, 9.044], [4.925, 8.612, 6.53], [10.256, 4.63, 9.173], [4.45, 1.598, 9.021], [5.206, 7.167, 7.213], [9.38, 0.254, 11.877], [5.641, 7.363, 8.778], [8.546, 9.056, 5.612], [4.017, 7.234, 12.246], [4.771, 2.083, 7.508], [7.656, 3.997, 5.917], [1.097, 5.007, 9.943], [1.164, 9.407, 5.774], [3.706, 4.853, 8.108], [9.131, 0.048, 6.015], [4.955, 4.884, 9.195], [3.899, 6.18, 7.172], [8.218, 3.746, 10.517], [9.299, 10.493, 7.644], [7.468, 3.22, 11.844], [6.842, 0.277, 13.141], [1.726, 2.847, 16.331], [9.624, 7.906, 7.731], [9.448, 9.324, 11.194], [2.43, 7.557, 12.703], [9.819, 6.087, 14.68], [5.408, 10.33, 10.526], [0.422, 7.996, 5.366], [2.879, 0.068, 10.777], [6.541, 6.466, 10.998], [5.342, 6.277, 9.934], [3.931, 3.467, 7.276], [6.352, 2.299, 7.376], [4.395, 0.877, 6.465], [0.125, 0.099, 5.308], [2.744, 9.601, 5.515], [5.196, 8.358, 12.158], [2.883, 0.551, 12.351], [9.46, 7.758, 6.096], [7.927, 8.693, 11.093], [7.792, 2.586, 6.722], [8.871, 6.288, 5.875], [6.506, 4.256, 12.594], [6.549, 1.999, 11.286], [0.175, 6.173, 13.27], [8.246, 1.367, 5.732], [5.835, 0.682, 11.876], [8.867, 2.793, 7.933], [2.421, 10.023, 13.498], [2.251, 5.004, 8.807], [7.91, 5.144, 8.257], [0.859, 7.125, 12.166], [3.472, 9.816, 8.288], [10.255, 9.391, 9.786], [1.883, 2.29, 18.22], [0.887, 7.306, 18.52], [1.508, 9.412, 23.689], [5.938, 0.563, 17.792], [5.65, 9.196, 19.47], [9.15, 0.918, 14.851], [7.341, 7.246, 17.916], [6.75, 5.914, 23.692], [3.236, 9.396, 20.079], [3.08, 5.718, 20.067], [1.822, 7.662, 21.872], [9.565, 9.417, 23.639], [9.562, 5.922, 23.647], [8.437, 0.695, 18.065], [0.537, 9.433, 19.9], [5.603, 0.665, 23.26], [4.352, 4.172, 21.679], [8.194, 5.918, 22.17], [5.712, 2.322, 19.621], [2.89, 8.67, 14.814], [4.352, 0.665, 21.674], [7.078, 4.167, 21.876], [4.702, 4.347, 13.289], [7.077, 0.666, 21.876], [0.45, 2.264, 19.686], [4.308, 5.924, 23.637], [1.024, 4.415, 18.562], [6.99, 2.41, 16.151], [5.606, 4.166, 23.264], [4.607, 0.563, 19.481], [7.076, 7.666, 21.878], [4.701, 4.099, 19.681], [1.825, 0.665, 21.872], [9.604, 0.666, 21.686], [9.564, 2.416, 23.641], [6.751, 9.416, 23.692], [1.823, 4.168, 21.866], [2.94, 9.414, 22.156], [4.309, 9.417, 23.629], [9.842, 0.58, 19.531], [1.946, 9.309, 18.4], [0.36, 0.664, 23.267], [9.604, 4.168, 21.687], [5.602, 7.665, 23.264], [8.951, 3.494, 17.673], [0.36, 4.165, 23.268], [3.411, 7.752, 18.224], [0.358, 7.663, 23.27], [9.306, 8.803, 17.889], [1.506, 5.911, 23.69], [8.363, 9.4, 20.072], [1.507, 2.418, 23.683], [5.392, 6.336, 19.453], [3.225, 2.506, 19.945], [7.228, 2.371, 18.179], [2.943, 5.916, 22.159], [8.192, 9.416, 22.168], [4.31, 2.417, 23.628], [9.751, 4.008, 19.464], [6.751, 2.416, 23.688], [4.652, 3.673, 15.102], [3.147, 0.582, 18.119], [8.194, 2.416, 22.166], [9.726, 7.778, 19.551], [2.942, 2.417, 22.154], [3.764, 4.175, 17.918], [8.42, 2.431, 20.022], [9.605, 7.663, 21.686], [8.971, 5.889, 19.896], [2.304, 5.948, 18.252], [7.293, 9.429, 18.219], [4.352, 7.664, 21.676], [0.645, 0.51, 17.838], [6.55, 4.439, 18.531], [8.567, 0.93, 13.21], [8.348, 5.368, 14.786], [1.88, 1.802, 12.495], [0.14, 4.908, 15.464], [8.872, 3.225, 15.44], [1.764, 4.289, 15.37], [5.628, 5.959, 16.655], [4.429, 6.302, 13.508], [6.049, 0.464, 15.476], [9.901, 9.742, 16.091], [2.764, 5.624, 16.11], [4.428, 7.891, 19.765], [1.639, 9.038, 16.248], [7.244, 7.264, 15.435], [4.344, 4.787, 16.367], [4.57, 9.301, 15.325], [7.393, 9.397, 16.115], [7.33, 7.571, 13.382]]}, "structure_after_r2SCAN": {"cell_angstrom": [10.5, 10.5, 29.0], "elements": "O O O O Si Si O Si Si Si Si O O Si O O O O Si O O O Si O O O Si Si O Si Si Si Si O O O O Si O O O Si O Si O O O O Si O O O O O O Si Si O Si O O O O O Si O O O O Si O O Hf O O O O O O O O O O O O O O Hf O Hf O Hf O O Hf O O O O O Hf Hf O Hf O O O O O Hf O Hf Hf Hf O Hf O Hf O Hf O O O O O O Hf Hf Hf O Hf O O O Hf Hf Hf O O O O Hf Hf O O O Al O O O Y Al O O Y Y O Al O Y Al O O O", "tags": "11100110101111110100100100100100010101110111101110000011010011101010010111211112112221122211221212112121222222211222121212121112221211212112111211111111111111111111", "positions_angstrom": [[1.264, 3.838, 11.078], [9.765, 7.309, 15.196], [2.413, 4.013, 13.561], [1.158, 9.436, 7.385], [10.282, 9.322, 8.192], [6.946, 7.708, 11.821], [4.516, 0.844, 12.686], [3.871, 9.848, 6.7], [2.305, 3.226, 12.132], [7.702, 5.45, 6.651], [4.082, 0.121, 9.604], [4.092, 6.358, 10.81], [1.067, 6.409, 10.659], [6.596, 5.641, 18.019], [3.818, 3.408, 11.611], [8.482, 2.577, 12.966], [6.388, 6.367, 6.452], [10.512, 8.345, 12.131], [8.786, 3.986, 9.044], [4.925, 8.612, 6.53], [10.252, 4.63, 9.16], [4.45, 1.598, 9.021], [5.206, 7.167, 7.213], [9.492, 0.202, 11.787], [5.641, 7.363, 8.778], [8.546, 9.056, 5.612], [4.133, 7.168, 12.184], [4.771, 2.083, 7.508], [7.656, 3.997, 5.917], [1.101, 4.959, 9.927], [1.164, 9.407, 5.774], [3.706, 4.853, 8.108], [9.131, 0.048, 6.015], [5.024, 4.841, 9.111], [3.899, 6.18, 7.172], [8.257, 3.693, 10.512], [9.299, 10.493, 7.644], [7.481, 3.16, 11.819], [6.937, 0.139, 13.017], [1.948, 2.479, 16.144], [9.624, 7.906, 7.731], [9.553, 9.252, 11.163], [2.543, 7.534, 12.559], [10.042, 5.841, 14.593], [5.465, 10.28, 10.452], [0.422, 7.996, 5.366], [2.943, -0.027, 10.776], [6.701, 6.382, 10.873], [5.453, 6.197, 9.877], [3.931, 3.467, 7.276], [6.352, 2.299, 7.376], [4.395, 0.877, 6.465], [0.125, 0.099, 5.308], [2.744, 9.601, 5.515], [5.329, 8.257, 12.039], [2.954, 0.44, 12.354], [9.46, 7.758, 6.096], [8.039, 8.627, 11.021], [7.792, 2.586, 6.722], [8.871, 6.288, 5.875], [6.523, 4.247, 12.494], [6.559, 1.951, 11.258], [0.405, 6.028, 13.202], [8.246, 1.367, 5.732], [5.887, 0.602, 11.818], [8.867, 2.793, 7.933], [2.51, 9.911, 13.505], [2.251, 5.004, 8.807], [7.91, 5.144, 8.257], [0.966, 7.067, 12.114], [3.472, 9.816, 8.288], [10.371, 9.331, 9.774], [2.144, 1.894, 18.035], [1.148, 6.893, 18.382], [1.788, 8.988, 23.514], [6.209, 0.205, 17.672], [5.907, 8.806, 19.298], [9.261, 0.711, 14.73], [7.595, 6.878, 17.766], [7.03, 5.49, 23.517], [3.503, 8.997, 19.904], [3.355, 5.263, 19.894], [2.102, 7.238, 21.697], [9.846, 8.993, 23.464], [9.842, 5.498, 23.472], [8.716, 0.314, 17.862], [0.799, 9.031, 19.729], [5.883, 0.241, 23.085], [4.633, 3.748, 21.504], [8.475, 5.494, 21.995], [5.99, 1.932, 19.501], [3.096, 8.447, 14.674], [4.632, 0.241, 21.499], [7.358, 3.743, 21.701], [4.698, 4.304, 13.146], [7.357, 0.242, 21.701], [0.733, 1.862, 19.516], [4.588, 5.5, 23.462], [1.284, 4.011, 18.38], [7.141, 2.144, 16.057], [5.886, 3.742, 23.089], [4.852, 0.189, 19.317], [7.356, 7.242, 21.703], [4.971, 3.708, 19.517], [2.106, 0.241, 21.697], [9.885, 0.242, 21.511], [9.844, 1.992, 23.466], [7.031, 8.992, 23.517], [2.103, 3.744, 21.691], [3.22, 8.99, 21.981], [4.589, 8.993, 23.454], [10.11, 0.182, 19.361], [2.196, 8.904, 18.237], [0.64, 0.24, 23.092], [9.884, 3.744, 21.512], [5.882, 7.241, 23.089], [9.201, 3.122, 17.533], [0.641, 3.741, 23.092], [3.674, 7.343, 18.072], [0.638, 7.239, 23.095], [9.573, 8.429, 17.72], [1.787, 5.487, 23.515], [8.627, 9.007, 19.896], [1.787, 1.994, 23.508], [5.647, 5.949, 19.293], [3.501, 2.075, 19.763], [7.485, 1.985, 18.06], [3.223, 5.492, 21.984], [8.473, 8.992, 21.993], [4.59, 1.993, 23.453], [10.035, 3.607, 19.307], [7.031, 1.992, 23.513], [4.846, 3.422, 14.84], [3.407, 0.18, 17.936], [8.475, 1.992, 21.991], [9.981, 7.373, 19.366], [3.222, 1.993, 21.979], [4.043, 3.715, 17.744], [8.71, 2.009, 19.853], [9.885, 7.239, 21.511], [9.233, 5.477, 19.72], [2.565, 5.549, 18.103], [7.546, 9.054, 18.068], [4.632, 7.24, 21.501], [0.905, 0.125, 17.671], [6.827, 4.06, 18.394], [8.639, 0.816, 13.112], [8.57, 5.122, 14.624], [1.935, 1.69, 12.439], [0.345, 4.644, 15.364], [9.014, 2.986, 15.33], [1.95, 3.973, 15.276], [5.887, 5.568, 16.512], [4.455, 6.299, 13.525], [6.289, 0.174, 15.364], [10.088, 9.497, 15.967], [3.009, 5.229, 16.018], [4.7, 7.508, 19.595], [1.845, 8.646, 16.119], [7.439, 6.956, 15.296], [4.599, 4.395, 16.224], [4.762, 9.088, 15.198], [7.613, 9.067, 15.976], [7.453, 7.415, 13.27]]}, "run_times": ["melt and quench of 2 cells with the learned potential PET-MAD, 64 runs (164 atoms): 1,967 to 5,320 s each on 4 vCPUs (AMD EPYC, Intel Xeon).", "r²SCAN relaxation, 128 runs (164 atoms): 101 to 835 s each on 16 vCPUs (AMD EPYC, Intel Xeon).", "HSE06 single point, 4 runs (164 atoms): 487 to 615 s each on 16 vCPUs (AMD EPYC)."]}